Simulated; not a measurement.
{"formula": "Si3N4", "space_group": "P6_3/m", "property": "point defect", "of": {"defect": "Pd on Si's site"}, "method": {"name": "r²SCAN supercell at one k-point, searched from several starting structures in PBEsol, corrected for its size, and set against HSE06's band edges", "program": "VASP 6.6.1, with our DFT code for the band edges and the permittivity, and pydefect 0.10.1 for the correction", "known_error": "Twenty-nine levels of Ti to Cu, nearly all in tetrahedral semiconductors, were 0.2 eV from measured ones on average, but both in gaps of over 3.5 eV were 0.8 too high; formation energies were 0.5 eV off for Schottky and Frenkel pairs, nearly all in halides, and a like calculation of neutral oxygen vacancies was 0.8 eV off; those tests had no 4d or 5d guest."}, "notes": ["The remaining notes are on the crystal's structure and ground state.", "The gap in r²SCAN is typically 20 to 30% too narrow, by our tests."], "caution": "Some of these results are doubtful; see the notes after them.", "structure": {"cell": {"a": 7.606, "c": 2.906}, "sites": [["Si", "6h", 0.1755, 0.4061, 0.25], ["N", "2c", "1/3", "2/3", 0.25], ["N", "6h", 0.3303, 0.2991, 0.25]], "relaxed_in": "r²SCAN", "starting_structure": "a measured one from the Crystallography Open Database"}, "values": {"host_band_gap_eV": 5.77, "stable_charges": null, "transition_levels": [{"charges": "+1/0", "above_valence_band_eV": null, "below_conduction_band_eV": null}, {"charges": "0/-1", "above_valence_band_eV": 1.85, "below_conduction_band_eV": 3.92}, {"charges": "-1/-2", "above_valence_band_eV": 2.93, "below_conduction_band_eV": 2.84}, {"charges": "-2/-3", "above_valence_band_eV": 3.97, "below_conduction_band_eV": 1.8}, {"charges": "-3/-4", "above_valence_band_eV": 4.54, "below_conduction_band_eV": 1.23}], "formation_energy_with_fermi_level_at_valence_band_top_eV": {"+1": null, "0": 7.69, "-1": 9.54, "-2": 12.47, "-3": 16.44, "-4": 20.98}, "formation_energy_with_fermi_level_in_mid_gap_eV": 6.65, "growth_for_these_energies": {"favours_the_defect": "most", "chemical_potentials_from_elements_at_0_K_eV": {"Pd": -0.27, "Si": -1.62}, "in_equilibrium_with": ["N₂ gas at 1000 K and 1 bar", "solid Pd₃Si from the Materials Project"]}, "unpaired_electrons": {"+1": 1, "0": null, "-1": 1, "-2": null, "-3": 1, "-4": 0}}, "ground_state": {"method": "r²SCAN", "program": "our DFT code", "energy_above_hull_meV_per_atom": 0, "magnetic_order": "none"}, "notes_on_the_results": {"notes": ["Charges from +2 to −4 were calculated, in a supercell of 84 atoms whose images lie 9.6 Å apart. There, at one mean-value k-point, away from Γ, VASP relaxed 37 defect structures with PBEsol, and then, with r²SCAN, the best at each charge that the defect held. A relaxation stops, often at its first step in the second functional, once it is predicted to gain under 4 meV more in the first or 8 meV in the second, and that gain is counted. One that runs out of steps may have up to 50 meV left. The size correction (after Kumagai and Oba) uses a static permittivity of 7.7.", "Aligned by the mean electrostatic potential, HSE06's valence-band top lies 0.68 eV below r²SCAN's, and its conduction-band bottom 0.11 eV above r²SCAN's, whose gap is 4.98 eV with the supercell's settings. Unless it is said below, a deep level stays put while those edges move, so its depth changes by that edge's shift.", "With r²SCAN, VASP also ran the states that are stable or nearly so in a larger supercell, of 168 atoms whose images lie 13.2 Å apart, but at a charge of +2, a filled level lies too near an empty one there to be sure that it holds its electrons. So they all keep the first cell's energies, of which that state's is less sure than usual.", "At a charge of −2, with two unpaired electrons and 68% of the atoms' spin on one Pd, it has 4 N at 2.04 to 2.08 Å, where Si had 4 N at 1.73 Å. At a charge of −3, with one unpaired electron and 68% of the atoms' spin on one Pd, it has 4 N at 2.02 to 2.27 Å and 1 Si at 2.35 Å, where Si had 4 N at 1.73 Å, and lies 0.5 Å off the site, and one N atom has moved 0.9 Å away from the defect's site. At a charge of −1, with one unpaired electron and 60% of the atoms' spin on one Pd, it has 4 N at 1.95 to 2.12 Å, where Si had 4 N at 1.73 Å, and lies 0.4 Å off the site. At a charge of 0, with two unpaired electrons and 49% of the atoms' spin on one Pd, it has 4 N at 1.90 to 2.07 Å, where Si had 4 N at 1.73 Å, and lies 0.3 Å off the site. At a charge of −4, it has 4 N at 2.04 to 2.45 Å and 2 Si at 2.28 to 2.45 Å, where Si had 4 N at 1.73 Å, and lies 0.8 Å off the site, and one N atom has moved 1.1 Å away from the defect's site.", "No figures are given for its capture of a hole at a charge of −2, since this study doesn't settle them.", "Where Pd has a partly filled d or f shell, its levels are less sure, since r²SCAN misplaces such a shell. The spin isn't settled, since with no unpaired electrons the charge of 0 lies only about 0.10 eV higher than with two; and with no unpaired electrons the charge of −2 lies only about 0.14 eV higher than with two.", "This method gives each carrier all of its band edge's move from r²SCAN to HSE06, or none of it, though a carrier may really take a part. Carriers that several atoms near the defect share are given none, which may leave the calculated state too low at a charge of +2, +1, 0 and −1. So the energy at a charge of +2 or +1 turns on that, and isn't settled. That leaves the list of stable charges and the level (+1/0) unsettled.", "These numbers aren't settled, and are only for information. The charges that came out stable are +1, 0, −1, −2, −3 and −4. With the Fermi level at the valence-band top, the formation energy came out at 6.98 eV at a charge of +2 and 6.93 eV at +1. Counted from the valence-band top, the runs put the level (+1/0) at 0.75 eV.", "N₂ is taken as no richer than at 1000 K and 1 bar, and all else is at 0 K. With the Fermi level less than 0.52 eV below the conduction-band bottom its energy is below zero, so it would form until it had pushed the Fermi level back.", "The size correction reaches 3.6 eV, so the energy at a charge of −3 and −4 is less sure. Its structure at a charge of +1 isn't described here, and may differ by bonds that are broken or made. Each charge's spin was chosen at a k-point that splits degenerate levels, and in PBEsol unless another came close there, so a higher one may be the true one. Only the nearest neighbours are listed, so longer bonds may be left out. HSE06 often makes so wide a gap too narrow, by a few tenths of an eV or, in the widest, by over 2 eV, so levels may lie further from one edge or both than is given, and one just inside the true gap may be missed. The edges' error also passes into the formation energies of charged states, and of those with a shallow or localised carrier."]}, "run_times": {"this_property": ["Our DFT code, r²SCAN single point (14 atoms, 72 k-points): 5 s on 4 vCPUs (AMD EPYC).", "Our DFT code, HSE06 single point with band energies (14 atoms, 63 k-points, bands at 6 k-points): 34 s on 16 vCPUs (AMD EPYC).", "Our DFT code, r²SCAN single point with band energies (14 atoms, 160 k-points, bands at 4 k-points): 6 s on 4 vCPUs (AMD EPYC).", "Our DFT code, r²SCAN DFPT Γ-point phonons, permittivity and Born charges with their ground state (14 atoms, 72 k-points, further k-points of its own for the field's response): 18 s on 16 vCPUs (AMD EPYC).", "pydefect, finite-size charge corrections, 43 runs: 2 to 6 s each on 4 vCPUs (AMD EPYC), summing to 1.7 min.", "Its runs, timed or not, include those on the perfect crystal, and any on an element, but not those behind its hull of competing phases."]}}